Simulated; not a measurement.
{"material": "amorphous Si₀.₉Be₀.₁O₁.₉ on Si", "family": "amorphous insulators on silicon, germanium and other cubic channels", "design": {"channel": "Si", "host": "Si", "guest": "Be", "share": 0.1, "nitrogen": 0}, "what": "one cell of amorphous Si₀.₉Be₀.₁O₁.₉", "formula": "Be4O76Si36", "method": "Quenched from the melt with the learned potential PET-MAD, which also gave the vibrations, and relaxed with its cell in r²SCAN (our DFT code). The gap with vibrations is from one snapshot, so its difference from the gap at rest is noisy. A gap is at Γ. It passes over one filled level for every 20 anions, and up to as many empty ones that are spread over fewer than ten atoms. The optical permittivity is from r²SCAN in VASP.", "check_against_measurements": {"summary": "This method failed its check, against internal photoemission from one group on 12 channels and photoemission from seven groups on silicon. Between channels, a change in the insulator's conduction edge over the channel's valence edge was 0.68 eV off (root mean square), where 0.5 was allowed and predicting no change gives 0.70. A change of insulator was 0.69 eV off for electrons, against 0.64, and 0.87 for holes, against 0.92. Without silica, both were about twice as far off as predicting no change. Against internal photoemission, the conduction edges of insulators other than silica lay 0.5 eV too low on silicon, on average, and 0.5 eV too high on germanium. Barriers for holes were 0.7 eV too high on average, and Al₂O₃'s and HfO₂'s on silicon 0.9 to 2.3 eV too high. Nine of the alloy channels weren't compared, SiGe among them. The channel's gap, which the barrier for electrons subtracts, is unchecked, as are the density, the permittivity and the bonds.", "properties": {}}, "caveats": ["By our own rule, a cell is partly crystallised if its cations' strongest Bragg peak is over half a perfect crystal's. Glassy ones have 0.15 to 0.4 of it, and some lie between.", "The hybrid's gaps of these glasses can miss those of real films by about 2 eV either way. Silica's is 9.9 eV against a measured 8.9 (Afanas'ev and Stesmans, 2000)."], "quench_ps": 13.8, "partly_crystallised": false, "density_g_cm3": 2.163, "optical_permittivity_zz": 2.122, "gap_ev": {"r2scan": 6.174, "hse06": 7.281, "dielectric_dependent_pbe0": 10.351, "dielectric_dependent_pbe0_with_vibrations": 10.062}, "cations": {"Be": {"anions_around": 2.75, "median_bond_angstrom": 1.498}, "Si": {"anions_around": 4.0, "median_bond_angstrom": 1.619}}, "largest_force_left_ev_angstrom": 0.051, "structure_from_learned_potential": {"lattice_angstrom": [[11.988, 0.0, 0.0], [0.0, 11.988, 0.0], [0.0, 0.0, 11.988]], "sites_fractional": [["O", 0.1767, 0.8665, 0.7067], ["Be", 0.702, 0.8284, 0.7642], ["O", 0.7608, 0.4168, 0.9412], ["O", 0.9573, 0.4594, 0.5491], ["Si", 0.9481, 0.2194, 0.8139], ["O", 0.9256, 0.9176, 0.7668], ["Si", 0.8824, 0.8146, 0.2491], ["O", 0.8225, 0.7238, 0.7778], ["Si", 0.5011, 0.6184, 0.0211], ["O", 0.3446, 0.342, 0.5562], ["O", 0.2506, 0.2195, 0.7089], ["Si", 0.889, 0.4415, 0.9064], ["O", 0.2311, 0.2172, 0.9405], ["Si", 0.4519, 0.8146, 0.4111], ["O", 0.6048, 0.1498, 0.118], ["O", 0.4133, 0.9454, 0.4203], ["Si", 0.3567, 0.6578, 0.5837], ["Si", 0.513, 0.2653, 0.8351], ["O", 0.4643, 0.2293, 0.7156], ["Si", 0.2061, 0.8465, 0.1521], ["O", 0.0921, 0.1186, 0.3487], ["O", 0.0683, 0.1597, 0.8091], ["O", 0.3141, 0.9114, 0.111], ["O", 0.9516, 0.3217, 0.9035], ["O", 0.6146, 0.6007, 0.2787], ["Si", 0.7942, 0.0153, 0.3602], ["O", 0.4393, 0.6885, 0.689], ["O", 0.18, 0.2968, 0.2712], ["Si", 0.1137, 0.782, 0.3691], ["O", 0.5701, 0.8003, 0.4735], ["O", 0.7918, 0.3575, 0.5291], ["Si", 0.9314, 0.5174, 0.1296], ["O", 0.3605, 0.7481, 0.4835], ["O", 0.3893, 0.543, 0.5239], ["O", 0.6506, 0.3088, 0.2659], ["O", 0.3554, 0.4084, 0.3406], ["O", 0.9193, 0.2561, 0.3207], ["Si", 0.75, 0.606, 0.2852], ["Si", 0.4559, 0.7489, 0.81], ["O", 0.2221, 0.4978, 0.194], ["O", 0.3833, 0.1358, 0.5364], ["Si", 0.4305, 0.0103, 0.5394], ["Si", 0.1575, 0.6123, 0.2132], ["O", 0.4359, 0.6629, 0.9128], ["Be", 0.3182, 0.0355, 0.1131], ["Si", 0.1405, 0.1724, 0.2326], ["Si", 0.9272, 0.2614, 0.1855], ["O", 0.7334, 0.9284, 0.8563], ["O", 0.0269, 0.5928, 0.184], ["O", 0.5621, 0.0007, 0.5679], ["O", 0.677, 0.5681, 0.8023], ["Si", 0.6484, 0.4653, 0.8861], ["O", 0.9404, 0.5281, 0.9951], ["O", 0.7803, 0.579, 0.6075], ["Si", 0.9207, 0.3284, 0.5757], ["Si", 0.9803, 0.169, 0.4044], ["O", 0.8096, 0.5524, 0.1767], ["O", 0.9944, 0.7723, 0.913], ["O", 0.1588, 0.6559, 0.3422], ["O", 0.7321, 0.9357, 0.4451], ["Si", 0.6939, 0.197, 0.2074], ["Si", 0.1377, 0.7638, 0.6282], ["O", 0.0327, 0.1856, 0.1487], ["Si", 0.3601, 0.2318, 0.6293], ["Si", 0.9817, 0.8532, 0.0234], ["O", 0.7925, 0.5375, 0.3943], ["O", 0.0023, 0.24, 0.5162], ["O", 0.5678, 0.508, 0.9835], ["O", 0.0989, 0.8885, 0.0776], ["O", 0.2542, 0.0346, 0.8215], ["O", 0.4355, 0.5917, 0.1395], ["O", 0.3629, 0.8453, 0.8263], ["O", 0.7041, 0.8459, 0.6425], ["Si", 0.2764, 0.3822, 0.2337], ["Si", 0.2891, 0.9265, 0.749], ["O", 0.3341, 0.3249, 0.1227], ["O", 0.1827, 0.8655, 0.287], ["O", 0.8449, 0.9433, 0.2578], ["O", 0.9143, 0.9635, 0.9811], ["O", 0.9515, 0.388, 0.1535], ["Si", 0.202, 0.1593, 0.8202], ["O", 0.8942, 0.0704, 0.432], ["Si", 0.9482, 0.7855, 0.7861], ["Be", 0.6165, 0.9022, 0.9108], ["O", 0.5794, 0.7135, 0.0867], ["Si", 0.8561, 0.9881, 0.8615], ["O", 0.2095, 0.7106, 0.136], ["Si", 0.7939, 0.594, 0.7402], ["O", 0.5716, 0.161, 0.898], ["O", 0.1194, 0.8059, 0.5015], ["O", 0.5374, 0.3944, 0.4557], ["O", 0.7812, 0.7362, 0.2907], ["Si", 0.4071, 0.422, 0.4666], ["O", 0.4208, 0.3098, 0.9239], ["O", 0.7114, 0.106, 0.3061], ["Si", 0.3414, 0.2477, 0.0134], ["O", 0.9088, 0.7902, 0.1185], ["O", 0.9125, 0.2829, 0.701], ["O", 0.8881, 0.509, 0.7879], ["O", 0.5955, 0.3675, 0.8115], ["Si", 0.5413, 0.0959, 0.0136], ["O", 0.8578, 0.1211, 0.8387], ["O", 0.5805, 0.8041, 0.8276], ["Be", 0.6087, 0.3537, 0.3687], ["O", 0.8093, 0.2172, 0.1379], ["O", 0.0214, 0.7269, 0.6893], ["Si", 0.6446, 0.8951, 0.5373], ["O", 0.229, 0.6637, 0.6308], ["O", 0.404, 0.123, 0.0415], ["O", 0.2378, 0.1083, 0.1734], ["Si", 0.5238, 0.6737, 0.2081], ["O", 0.3618, 0.9519, 0.6394], ["O", 0.9843, 0.791, 0.3327], ["Si", 0.8267, 0.4915, 0.5151], ["O", 0.5565, 0.9667, 0.9971], ["O", 0.4633, 0.7659, 0.2851]]}, "structure_after_r2scan": {"lattice_angstrom": [[12.241, 0.064, -0.014], [0.064, 12.173, -0.17], [-0.014, -0.17, 11.663]], "sites_fractional": [["O", 0.1761, 0.861, 0.728], ["Be", 0.6872, 0.8526, 0.7667], ["O", 0.7573, 0.4221, 0.9455], ["O", 0.956, 0.4402, 0.5453], ["Si", 0.9449, 0.2094, 0.8162], ["O", 0.9204, 0.9019, 0.7694], ["Si", 0.8837, 0.811, 0.2587], ["O", 0.8329, 0.705, 0.7744], ["Si", 0.5049, 0.6222, 0.0156], ["O", 0.3422, 0.3439, 0.5604], ["O", 0.2474, 0.2167, 0.7066], ["Si", 0.8831, 0.4325, 0.9044], ["O", 0.2338, 0.2272, 0.9406], ["Si", 0.4583, 0.8169, 0.4109], ["O", 0.6032, 0.1734, 0.1088], ["O", 0.4128, 0.9433, 0.4193], ["Si", 0.3617, 0.6625, 0.5828], ["Si", 0.5138, 0.26, 0.8334], ["O", 0.4589, 0.2293, 0.7123], ["Si", 0.2088, 0.8443, 0.1534], ["O", 0.0883, 0.1172, 0.334], ["O", 0.0684, 0.163, 0.8107], ["O", 0.3098, 0.912, 0.1081], ["O", 0.9387, 0.3114, 0.9091], ["O", 0.6273, 0.6066, 0.2775], ["Si", 0.7831, 0.0196, 0.3533], ["O", 0.4432, 0.7024, 0.6876], ["O", 0.1769, 0.2981, 0.269], ["Si", 0.1162, 0.7914, 0.3739], ["O", 0.5733, 0.8103, 0.4782], ["O", 0.7909, 0.3456, 0.5264], ["Si", 0.9372, 0.519, 0.1264], ["O", 0.3707, 0.7429, 0.4755], ["O", 0.3923, 0.5425, 0.5332], ["O", 0.6605, 0.3188, 0.268], ["O", 0.3497, 0.409, 0.3463], ["O", 0.9168, 0.2503, 0.3156], ["Si", 0.7599, 0.6002, 0.285], ["Si", 0.4578, 0.7631, 0.8124], ["O", 0.221, 0.4997, 0.1998], ["O", 0.3759, 0.1361, 0.5302], ["Si", 0.4174, 0.011, 0.542], ["Si", 0.1582, 0.6151, 0.2139], ["O", 0.4377, 0.6764, 0.913], ["Be", 0.3136, 0.0349, 0.106], ["Si", 0.1367, 0.1771, 0.221], ["Si", 0.9268, 0.268, 0.1787], ["O", 0.7345, 0.9285, 0.8701], ["O", 0.0316, 0.5958, 0.1776], ["O", 0.5417, 0.9998, 0.5887], ["O", 0.6784, 0.5581, 0.7927], ["Si", 0.648, 0.461, 0.88], ["O", 0.9452, 0.5182, 0.9884], ["O", 0.7843, 0.5684, 0.5978], ["Si", 0.9166, 0.3137, 0.5745], ["Si", 0.9769, 0.1602, 0.3944], ["O", 0.8161, 0.5588, 0.1665], ["O", 0.9956, 0.7629, 0.9158], ["O", 0.151, 0.6634, 0.3458], ["O", 0.7071, 0.9716, 0.4494], ["Si", 0.6984, 0.2103, 0.1978], ["Si", 0.1429, 0.7655, 0.6355], ["O", 0.0313, 0.1953, 0.1352], ["Si", 0.3546, 0.2321, 0.6273], ["Si", 0.9836, 0.8445, 0.0291], ["O", 0.7966, 0.5154, 0.3834], ["O", 0.9977, 0.2248, 0.5145], ["O", 0.5606, 0.5096, 0.97], ["O", 0.0988, 0.8807, 0.0829], ["O", 0.2487, 0.04, 0.8299], ["O", 0.4462, 0.5978, 0.1392], ["O", 0.3706, 0.8624, 0.8292], ["O", 0.7071, 0.8674, 0.6451], ["Si", 0.2714, 0.3835, 0.2375], ["Si", 0.2836, 0.9317, 0.7557], ["O", 0.3351, 0.3266, 0.1274], ["O", 0.1904, 0.8664, 0.2923], ["O", 0.8197, 0.9269, 0.2597], ["O", 0.9178, 0.9542, 0.9892], ["O", 0.9536, 0.3947, 0.1641], ["Si", 0.1992, 0.1635, 0.8215], ["O", 0.8926, 0.0631, 0.4166], ["Si", 0.9485, 0.7721, 0.7859], ["Be", 0.6214, 0.9033, 0.9303], ["O", 0.5897, 0.7114, 0.0804], ["Si", 0.8593, 0.9779, 0.8679], ["O", 0.2143, 0.7092, 0.1378], ["Si", 0.796, 0.5817, 0.7351], ["O", 0.5641, 0.1491, 0.888], ["O", 0.1274, 0.8161, 0.5099], ["O", 0.5325, 0.3919, 0.4593], ["O", 0.8031, 0.7221, 0.3127], ["Si", 0.4054, 0.4219, 0.4726], ["O", 0.4271, 0.3059, 0.9287], ["O", 0.7168, 0.1126, 0.287], ["Si", 0.3439, 0.2478, 0.0154], ["O", 0.9119, 0.7839, 0.125], ["O", 0.9043, 0.2674, 0.701], ["O", 0.8821, 0.4895, 0.7799], ["O", 0.6005, 0.3552, 0.8115], ["Si", 0.5395, 0.1004, 0.0142], ["O", 0.865, 0.1073, 0.842], ["O", 0.5801, 0.8159, 0.8328], ["Be", 0.6088, 0.3554, 0.3726], ["O", 0.8102, 0.2307, 0.1249], ["O", 0.0288, 0.7213, 0.6876], ["Si", 0.6361, 0.9117, 0.5435], ["O", 0.2368, 0.6704, 0.63], ["O", 0.4038, 0.1234, 0.0418], ["O", 0.2317, 0.1129, 0.1577], ["Si", 0.5374, 0.6763, 0.2059], ["O", 0.3367, 0.9576, 0.6339], ["O", 0.9902, 0.8143, 0.3392], ["Si", 0.8297, 0.4749, 0.5085], ["O", 0.5617, 0.9727, 0.0154], ["O", 0.4787, 0.7722, 0.2809]]}, "run_times": ["r²SCAN and HSE06 on the channel's crystal in our DFT code (8 atoms): 26 s on 16 vCPUs (Intel Xeon).", "melt, quench and vibrations of the glass with PET-MAD, 6 runs (116 atoms): 2,391 to 2,605 s each on 4 vCPUs (AMD EPYC).", "r²SCAN relaxation of the glass in our DFT code, 6 runs (116 atoms): 122 to 390 s each on 16 vCPUs (AMD EPYC, Intel Xeon).", "levels of the glass in our DFT code, once with HSE06 and twice with dielectric-dependent PBE0, 6 runs (116 atoms): 245 to 318 s each on 16 vCPUs (AMD EPYC, Intel Xeon).", "melt and quench of the insulator on the channel with PET-MAD, 10 runs (232 atoms): 1,184 to 1,641 s each on 16 vCPUs (AMD EPYC).", "r²SCAN relaxation of the stack in our DFT code, 10 runs (232 atoms): 97 to 376 s each on 16 vCPUs (AMD EPYC, Intel Xeon)."]}